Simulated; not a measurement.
{"formula": "Cu3MnV4O14", "space_group": "P1", "property": "magnetic ordering temperature, exchange couplings and magnons", "method": {"name": "r²SCAN+U (U = 3 eV on Cu, 1.7 eV on Mn and 1 eV on V) fit to collinear orders' energies, with a classical Monte Carlo", "program": "The DFT code and UppASD 6.0.2", "known_error": "On oxides and fluorides with a U it was mostly too low, and came within a quarter of the measured ordering temperature for 7 of 9 in our first test but only 1 of 11 in a second, where it gave 0.1 to 2 times the measured one, and it was far too high for a ferromagnetic iodide."}, "notes": ["These values belong to the calculated collinear order, which may well not be the real one, and another order would have others.", "The couplings are from the energies of collinear orders, with the relaxed crystal held. 23 runs were made, in cells of up to 44 atoms. The k-meshes have 36 to 84 points.", "Without a U, this fit gave KCuF₃ five times its measured temperature, so with spins on Cu its temperatures may be far too high.", "The model leaves out anisotropy, which can hold a collinear order against a small gain.", "The Curie–Weiss temperature is much rougher than an ordering temperature, and can have the wrong sign where couplings compete.", "A coupling's neighbours are the number of such pairs that an atom of its first site has, on average.", "With a U the couplings and magnons may still be too strong. Classical spins order too low, which can hide that in the temperature.", "An element's sites are numbered as they come in the structure.", "The remaining notes are on the crystal's structure and ground state.", "In our tests on ten oxides and oxychlorides of divalent Cu, the gap in r²SCAN with a U missed measured ones by 0.4 eV on average, and was from 1.0 too narrow to 0.4 too wide.", "r²SCAN+U can choose the wrong magnetic order, or give one to a crystal that really has none.", "Where Cu is beyond divalent, the gap and the moments can be false: r²SCAN with a U gave both to LaCuO₃, whose films are paramagnetic metals (Wang et al., arXiv:2504.07369, 2025)."], "caution": "Some of these results are doubtful; see the notes after them.", "values": {"curie_temperature_K": null, "mean_field_temperature_K": null, "curie_weiss_temperature_K": -26, "model_keeps_the_order": false, "magnon_bandwidth_meV": null, "mean_spins_with_what_they_induce_μB": {"Cu1": 1.0, "Cu2": 1.0, "Cu3": 1.0, "Mn": 5.0}, "chief_couplings": [{"pair": "Cu2–Cu3", "distance_Å": 3.0, "neighbours": 1, "spins": "parallel", "J_meV": -2.74}, {"pair": "Cu2–Cu3", "distance_Å": 4.82, "neighbours": 1, "spins": "parallel", "J_meV": -1.3}, {"pair": "Cu1–Mn", "distance_Å": 3.18, "neighbours": 1, "spins": "opposed", "J_meV": -0.94}, {"pair": "Cu1–Mn", "distance_Å": 5.32, "neighbours": 1, "spins": "opposed", "J_meV": -3.32}, {"pair": "Cu2–Mn", "distance_Å": 4.56, "neighbours": 1, "spins": "opposed", "J_meV": -3.58}, {"pair": "Cu3–Mn", "distance_Å": 5.19, "neighbours": 1, "spins": "opposed", "J_meV": -5.7}, {"pair": "Cu3–Mn", "distance_Å": 5.21, "neighbours": 1, "spins": "opposed", "J_meV": -4.01}, {"pair": "Cu1–Cu2", "distance_Å": 5.24, "neighbours": 1, "spins": "parallel", "J_meV": -2.8}]}, "structure": {"cell": {"a": 5.548, "b": 5.643, "c": 10.151, "alpha": 104.3, "beta": 103.63, "gamma": 93.18}, "sites": [["Cu", "1a", 0, 0, 0], ["Cu", "1a", 0.1449, 0.8456, 0.4999], ["Cu", "1a", 0.6186, 0.6078, 0.5286], ["Mn", "1a", 0.7817, 0.4915, 0.0347], ["V", "1a", 0.3731, 0.7694, 0.2257], ["V", "1a", 0.3742, 0.6793, 0.7988], ["V", "1a", 0.8467, 0.2271, 0.3051], ["V", "1a", 0.9318, 0.2245, 0.7242], ["O", "1a", 0.048, 0.076, 0.391], ["O", "1a", 0.0819, 0.7708, 0.1189], ["O", "1a", 0.1968, 0.8642, 0.8754], ["O", "1a", 0.2431, 0.3677, 0.7662], ["O", "1a", 0.3647, 0.7069, 0.3835], ["O", "1a", 0.3888, 0.7374, 0.6398], ["O", "1a", 0.544, 0.0604, 0.2593], ["O", "1a", 0.5129, 0.5556, 0.1395], ["O", "1a", 0.6599, 0.7171, 0.9095], ["O", "1a", 0.7414, 0.3947, 0.6469], ["O", "1a", 0.8418, 0.5121, 0.4087], ["O", "1a", 0.8615, 0.2133, 0.8815], ["O", "1a", 0.9222, 0.248, 0.1516], ["O", "1a", 0.9117, 0.9405, 0.613]], "relaxed_in": "r²SCAN+U (U = 3 eV on Cu, 1.7 eV on Mn and 1 eV on V)", "starting_structure": "a guess, made by putting other elements into another crystal's structure, and relaxing or resizing it with learned potentials"}, "ground_state": {"method": "r²SCAN+U", "program": "dft", "energy_above_hull_meV_per_atom": 5, "magnetic_order": "ferrimagnetic", "kind_of_order_is_decided_in_this_method": false}, "notes_on_the_results": {"notes": ["They are fitted to E = −Σ J e·e over pairs of unit vectors, so a positive J favours parallel spins. There are 16 couplings, out to 5.5 Å, which take in those of longer bonds. Of the couplings, 8 are too small to tell from none, and taken as none. The fit has no separate term for 2 bonds within that reach, the shortest at 5.55 Å, so their couplings are either missing or taken in by others. The fit misses the energies by 0.42 meV per spin, where those energies span 11 meV per spin. So large a misfit could hide weak couplings that matter, so the results are rough. One of the orders lies 2.2 meV per spin below the calculated order.", "All of one atom's couplings add up to: Cu1 +1.46, Cu2 −3.26, Cu3 +5.67, Mn +17.5 meV. In such a sum each counts as positive where it favours this order. In the model, parallel spins lie 8.8 meV per spin above this order, with the structure held.", "Cooled in UppASD, the model ends in another collinear order, 2.9 meV per spin below this order. That gain is 52.4% of the cooled state's energy. In that state the Cu2–Cu3 pairs at 3.00 Å that are parallel in this order have a mean cosine of −1.00, and the Cu1–Cu2 pairs at 5.24 Å that are parallel in this order have a mean cosine of −1.00.", "In a classical Monte Carlo (UppASD) the cooled state orders at 24 K, against 49 K in mean field. Since that state isn't the collinear order that was calculated, neither of its temperatures is given as a value. In a ferrimagnet the Curie–Weiss temperature describes only the susceptibility far above the transition, and says little about the transition itself.", "With the same couplings, quantum spins that all had one S would have mean-field and Curie–Weiss temperatures (S + 1)/S times as large as these classical ones. But the model's moments differ in size, and if the real spins do too, no such factor holds.", "The remaining notes are on the crystal's structure and ground state.", "The magnetic order is undecided, since the lowest states are too close to rank with confidence.", "The gap depends on the order: in r²SCAN+U and on the same k-points, another state, with opposed spins and no net moment, has a gap that is 0.06 eV wider."]}, "run_times": {"this_property": ["r²SCAN+U single point, 23 runs (spin-polarised): from 34 s (22 atoms, 84 k-points) to 1.7 min (44 atoms, 36 k-points) on 16 vCPUs, summing to 22 min.", "UppASD, classical Heisenberg Monte Carlo temperature scan with the model's ground state (4 spins and 8 couplings per cell, supercells of some thousands of spins): 33 s on 16 vCPUs (Intel Xeon).", "Together these used 6.1 vCPU-hours."]}}